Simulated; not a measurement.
{"reaction": "Hf(MeCp)(OtBu)3 → Hf(MeCp)(OH)(OtBu)2 + Me2C=CH2", "what": "Loss of an alkene from OtBu in tris(tert-butoxo)(methylcyclopentadienyl)hafnium, in the gas", "ligands": {"MeCp": "methylcyclopentadienyl", "OtBu": "tert-butoxo", "OH": "hydroxo"}, "about": "Each species is calculated as one uncharged molecule in vacuum, in its lowest form found, whatever its form in a real solid, liquid or vapour. Molecules are chosen to fill series, and some have never been made.", "series": ["Loss of an alkene from OtBu in M(MeCp)(OtBu)3, in the gas", "Loss of an alkene from OtBu in Hf(OtBu)3Z, in the gas"], "method": {"program": "The DFT code, in Gaussian basis sets, with all electrons and scalar relativity (X2C).", "structures": "Shapes, conformers and spins were searched with the learned potential OrbMol-v2. The lowest few of each spin were then relaxed in PBE0-D3(BJ), which also gave the harmonic vibrations. That used x2c-TZVPPall on C and H, and the energies' basis on other atoms.", "energies": "Single points on those structures, each with a search for lower electronic states, in x2c-TZVPPall (quadruple zeta from K on) with added diffuse functions, and with no counterpoise correction. Open shells are unrestricted, and so is a singlet where that lowers it. Each species has the spin that is lowest in ωB97M-V, which is the main method. ωB97M(2) is a double hybrid.", "thermal_terms": "An ideal gas at 1 bar, of rigid rotors with PBE0-D3(BJ)'s unscaled harmonic vibrations. The entropy of modes under about 100 cm⁻¹ is damped by Grimme's formula. Only one conformer counts, so entropies and free energies of floppy molecules are rough. All the methods share these terms, and the spin–orbit shift.", "charges_and_bond_orders": "Intrinsic charges and spin populations come from the DFT code's own form of intrinsic atomic orbitals, and bond orders are Wiberg–Mayer indices in similar orbitals.", "spin_orbit_coupling": "Its shift is that of self-consistent two-component PBE0, in a triple-zeta basis with spin–orbit core potentials on heavy atoms. A light degenerate radical has its first-order lowering instead, and a free F, Cl or Br atom has its hydride's shift plus that lowering (an atom's from the DFT code's built-in PBE atom)."}, "check_against_measurements": "This kind of step is unchecked, as the check had no such case. On 16 measured enthalpies of reductive elimination (of H2, CH4, SiH4 or a halogen, mostly from groups 13 and 14), ωB97M-V is off by a mean of 11 kJ/mol (3.7%), and passes the marks that were set beforehand.", "check_of_the_search": "Of 139 random reactions that were searched again, with 2.5 times the effort and other random starts, 0 of 263 species and 2 of 32 saddles came out over 4 kJ/mol lower. The largest fall in a barrier was 41 kJ/mol (13%). The reaction enthalpies moved by a mean of 0.1 kJ/mol (0.04%). That leaves out 1 whose repeat hadn't ended.", "products_less_reactants": {"enthalpy_at_298_K_kJ_per_mol": {"ωB97M-V": 76.1, "PBE0-D3(BJ)": 80.3, "r²SCAN-D4": 75.6, "ωB97M(2)": 80.8}, "agreement": "The 4 values agree on its sign. They span 5 kJ/mol, or 7% of ωB97M-V's.", "its_parts_kJ_per_mol": {"ωB97M-V electronic energy": 86.4, "spin–orbit shift": 0.0, "PBE0-D3(BJ) zero-point energy": -12.2, "heating to 298 K": 1.8}, "PBE0-D3(BJ)_entropy_at_298_K_J_per_mol_K": 184, "ωB97M-V_Gibbs_energy_at_1_bar_kJ_per_mol": {"298 K": 21, "500 K": -19, "700 K": -60}, "D3(BJ)_dispersion's_part_of_PBE0's_value_kJ_per_mol": 19.5}, "barrier": {"path": "One step, in the reactant's spin, in which a hydrogen moves from the alkyl group's second carbon to the ligand's donor atom, whose bond to that group breaks. No other mechanism was searched, and one may be faster.", "search": "It's the lowest found in 48 tries with the learned potential OrbMol-v2, refined in PBE0-D3(BJ). It was followed downhill to both sides in PBE0-D3(BJ) too.", "check_against_measurements": "This kind of step is unchecked, as the check had no such case. A check on 9 measured activation energies (of β-hydride elimination from alkyls of B, Al and Ga, and of the decay of SiH4, Si2H6 and GeH4) missed its marks, as only 5 gave a saddle in PBE0. With ωB97M-V added for such saddles, 9 of the same cases give one, and ωB97M-V is off by a mean of 10 kJ/mol (6.3%), and most on Si2H6, whose saddle lies under its products. Its changes between like molecules are 83% off, and too few are clear for a verdict.", "from_the_separate_reactants_to_the_saddle_without_tunnelling": {"enthalpy_at_298_K_kJ_per_mol": {"ωB97M-V": 251.8, "PBE0-D3(BJ)": 245.9, "r²SCAN-D4": 226.8, "ωB97M(2)": 251.4}, "agreement": "The 4 values agree on its sign. They span 25 kJ/mol, or 10% of ωB97M-V's.", "its_parts_kJ_per_mol": {"ωB97M-V electronic energy": 270.7, "spin–orbit shift": -0.2, "PBE0-D3(BJ) zero-point energy": -18.8, "heating to 298 K": 0.2}, "PBE0-D3(BJ)_entropy_at_298_K_J_per_mol_K": -2, "ωB97M-V_Gibbs_energy_at_1_bar_kJ_per_mol": {"298 K": 252, "500 K": 252, "700 K": 252}, "D3(BJ)_dispersion's_part_of_PBE0's_value_kJ_per_mol": -6.0}, "saddle_in_PBE0-D3(BJ)": {"imaginary_wavenumber_cm⁻¹": 1516, "breaking": [{"bond": "C–H", "length_Å": 1.251, "order": 0.51}, {"bond": "O–C", "length_Å": 2.156, "order": 0.26}], "forming": [{"bond": "O–H", "length_Å": 1.423, "order": 0.26}], "moving_hydrogen's_intrinsic_charge_e": 0.33, "centre's_intrinsic_charge_e": 1.45, "atoms_Å": "Hf 0.000 0.000 0.000; C -0.184 -0.993 -2.321; C 1.159 -0.558 -2.242; C 2.372 -1.425 -2.275; C 1.134 0.847 -2.143; C -0.214 1.280 -2.186; C -1.028 0.141 -2.307; H -0.506 -2.023 -2.387; H 2.165 -2.405 -1.845; H 3.192 -0.982 -1.710; H 2.714 -1.574 -3.303; H 2.002 1.484 -2.055; H -0.553 2.304 -2.119; H -2.107 0.126 -2.333; C -2.158 0.518 3.245; C -2.995 0.691 2.036; C -2.947 2.004 1.353; C -4.008 -0.245 1.719; O -1.733 -0.395 0.666; H -1.165 0.941 3.105; H -2.653 1.063 4.059; H -2.086 -0.528 3.534; H -1.925 2.370 1.270; H -3.416 1.959 0.371; H -3.520 2.707 1.971; H -4.829 0.099 1.101; H -3.091 -0.677 0.985; H -4.249 -0.993 2.466; C 1.001 3.030 2.823; C 1.322 2.615 1.391; C 2.732 2.040 1.323; C 1.190 3.812 0.457; O 0.399 1.633 1.005; H 1.688 3.802 3.176; H 1.081 2.168 3.489; H -0.016 3.421 2.884; H 3.476 2.770 1.649; H 2.807 1.156 1.958; H 2.970 1.742 0.300; H 0.173 4.207 0.494; H 1.881 4.610 0.736; H 1.404 3.514 -0.570; C 3.009 -2.578 1.636; C 1.497 -2.390 1.607; C 0.814 -3.649 1.086; C 0.978 -2.053 3.000; O 1.205 -1.329 0.744; H 3.378 -2.800 0.633; H 3.294 -3.396 2.301; H 3.492 -1.663 1.983; H 1.013 -4.507 1.731; H 1.172 -3.882 0.081; H -0.266 -3.492 1.038; H 1.441 -1.131 3.357; H -0.103 -1.904 2.962; H 1.196 -2.851 3.713"}}, "rates": {"method": "Transition-state theory for this one path, with no tunnelling or recrossing. It's capped where the step or its reverse would outrun the collisions of hard spheres 5 Å across. It's the forward rate alone, in the high-pressure limit, so a small molecule at a reactor's pressure can be far slower, and a surface far faster. The rates aren't checked against measurements, and an error of 10 kJ/mol changes one 8-fold at 300 °C. The methods share their entropies, whose error can be tenfold too, and isn't in the spread.", "200 °C": {"log10_of_the_rate_per_s": {"ωB97M-V": -14.9, "PBE0-D3(BJ)": -14.2, "r²SCAN-D4": -12.1, "ωB97M(2)": -14.8}, "spread_across_methods_in_powers_of_ten": 2.8, "in_ωB97M-V": {"set_by": "the saddle", "ΔH_kJ_per_mol": 252, "log10_of_the_prefactor_of_exp(−ΔH/RT)_per_s": 13.0}}, "300 °C": {"log10_of_the_rate_per_s": {"ωB97M-V": -9.9, "PBE0-D3(BJ)": -9.4, "r²SCAN-D4": -7.7, "ωB97M(2)": -9.9}, "spread_across_methods_in_powers_of_ten": 2.3, "in_ωB97M-V": {"set_by": "the saddle", "ΔH_kJ_per_mol": 252, "log10_of_the_prefactor_of_exp(−ΔH/RT)_per_s": 13.1}}, "400 °C": {"log10_of_the_rate_per_s": {"ωB97M-V": -6.4, "PBE0-D3(BJ)": -6.0, "r²SCAN-D4": -4.5, "ωB97M(2)": -6.4}, "spread_across_methods_in_powers_of_ten": 1.9, "in_ωB97M-V": {"set_by": "the saddle", "ΔH_kJ_per_mol": 252, "log10_of_the_prefactor_of_exp(−ΔH/RT)_per_s": 13.1}}}, "species": [{"species": "Hf(MeCp)(OtBu)3", "name": "tris(tert-butoxo)(methylcyclopentadienyl)hafnium", "formula": "C18H34HfO3", "spin": "singlet", "starts_relaxed": {"by the learned potential": 48, "by DFT, until clearly higher": 2}, "in_PBE0-D3(BJ)": {"bonds_to_the_centre": [{"ligand": "MeCp", "count": 1, "binds": "by 5 of its 5 possible donor atoms", "distances_Å": {"Hf–C": [2.524, 2.529, 2.529, 2.532, 2.556]}, "sum_of_those_bonds'_orders": 1.0, "ligand's_intrinsic_charge_e": -0.4}, {"ligand": "OtBu", "count": 2, "distances_Å": {"Hf–O": 1.917}, "bond_order": 1.0, "relaxed_force_constant_N_per_m": 384, "ligand's_intrinsic_charge_e": -0.35}, {"ligand": "OtBu", "count": 1, "distances_Å": {"Hf–O": 1.934}, "bond_order": 0.95, "relaxed_force_constant_N_per_m": 302, "ligand's_intrinsic_charge_e": -0.38}], "angles_degrees": {"MeCp–Hf–O": [112, 115, 116], "O–Hf–O": [104, 105]}, "centre's_charge_e": {"intrinsic": 1.47, "Bader": 2.56}, "dipole_moment_D": 0.48, "highest_filled_level_eV": -6.48, "orbital_gap_eV": 6.2, "zero_point_energy_kJ_per_mol": 1280.2, "entropy_at_298_K_J_per_mol_K": 784, "strongest_harmonic_infrared_bands_[cm⁻¹,km/mol]": [[1054, 249], [1074, 389], [1230, 697], [1265, 289], [3132, 463]], "atoms_Å": "Hf 0.000 0.000 0.000; C 0.306 0.816 -2.374; C 0.852 -0.485 -2.360; C 2.278 -0.849 -2.593; C -0.211 -1.379 -2.103; C -1.412 -0.636 -2.000; C -1.092 0.722 -2.167; H 0.865 1.729 -2.523; H 2.451 -1.070 -3.649; H 2.943 -0.035 -2.306; H 2.562 -1.727 -2.013; H -0.120 -2.452 -2.008; H -2.392 -1.039 -1.798; H -1.783 1.549 -2.119; C -2.012 -3.342 0.825; C -1.911 -2.095 1.696; C -1.344 -2.450 3.064; C -3.277 -1.435 1.841; O -1.042 -1.185 1.088; H -2.403 -3.085 -0.161; H -1.025 -3.790 0.698; H -2.674 -4.084 1.274; H -0.355 -2.900 2.953; H -1.990 -3.156 3.589; H -1.244 -1.550 3.672; H -3.190 -0.526 2.439; H -3.991 -2.104 2.326; H -3.670 -1.163 0.860; C 3.887 -1.320 1.181; C 2.916 -0.165 1.382; C 2.395 -0.152 2.814; C 3.590 1.161 1.052; O 1.836 -0.343 0.504; H 3.387 -2.268 1.388; H 4.750 -1.230 1.844; H 4.243 -1.337 0.149; H 1.877 -1.087 3.033; H 1.688 0.670 2.948; H 3.209 -0.028 3.531; H 3.947 1.154 0.020; H 2.875 1.979 1.164; H 4.440 1.349 1.711; C -0.177 3.419 2.379; C -0.766 3.041 1.026; C -2.288 3.086 1.080; C -0.241 3.972 -0.059; O -0.369 1.732 0.731; H -0.464 4.433 2.664; H 0.913 3.365 2.343; H -0.530 2.728 3.146; H -2.645 4.088 1.325; H -2.655 2.390 1.836; H -2.708 2.796 0.115; H 0.847 3.906 -0.115; H -0.652 3.692 -1.031; H -0.515 5.009 0.144"}}, {"species": "Hf(MeCp)(OH)(OtBu)2", "name": "bis(tert-butoxo)(hydroxo)(methylcyclopentadienyl)hafnium", "formula": "C14H26HfO3", "spin": "singlet", "starts_relaxed": {"by the learned potential": 48, "by DFT, until clearly higher": 2}, "in_PBE0-D3(BJ)": {"bonds_to_the_centre": [{"ligand": "MeCp", "count": 1, "binds": "by 5 of its 5 possible donor atoms", "distances_Å": {"Hf–C": [2.508, 2.524, 2.531, 2.536, 2.547]}, "sum_of_those_bonds'_orders": 1.02, "ligand's_intrinsic_charge_e": -0.39}, {"ligand": "OH", "count": 1, "distances_Å": {"Hf–O": 1.95}, "bond_order": 0.97, "relaxed_force_constant_N_per_m": 293, "ligand's_intrinsic_charge_e": -0.41}, {"ligand": "OtBu", "count": 1, "distances_Å": {"Hf–O": 1.913}, "bond_order": 1.02, "relaxed_force_constant_N_per_m": 384, "ligand's_intrinsic_charge_e": -0.34}, {"ligand": "OtBu", "count": 1, "distances_Å": {"Hf–O": 1.928}, "bond_order": 0.97, "relaxed_force_constant_N_per_m": 324, "ligand's_intrinsic_charge_e": -0.37}], "angles_degrees": {"MeCp–Hf–O": [113, 114, 116], "O–Hf–O": [104, 105]}, "centre's_charge_e": {"intrinsic": 1.5, "Bader": 2.57}, "dipole_moment_D": 1.09, "highest_filled_level_eV": -6.59, "orbital_gap_eV": 6.31, "zero_point_energy_kJ_per_mol": 984.7, "entropy_at_298_K_J_per_mol_K": 678, "strongest_harmonic_infrared_bands_[cm⁻¹,km/mol]": [[1058, 298], [1085, 212], [1227, 278], [1251, 304], [3132, 231]], "atoms_Å": "Hf 0.000 0.000 0.000; C -0.815 -1.834 1.505; C 0.074 -1.081 2.305; C 1.360 -1.557 2.888; C -0.501 0.197 2.473; C -1.756 0.218 1.816; C -1.951 -1.038 1.219; H -0.653 -2.851 1.176; H 1.792 -2.359 2.290; H 1.201 -1.941 3.899; H 2.093 -0.752 2.944; H -0.058 1.015 3.022; H -2.429 1.060 1.760; H -2.799 -1.334 0.621; O -0.149 1.923 -0.284; H -0.427 2.707 0.177; C -1.477 -2.912 -2.214; C -1.308 -1.462 -2.650; C -2.665 -0.817 -2.900; C -0.444 -1.383 -3.902; O -0.659 -0.753 -1.631; H -0.503 -3.356 -2.001; H -1.963 -3.502 -2.993; H -2.086 -2.968 -1.310; H -2.535 0.230 -3.177; H -3.276 -0.860 -1.996; H -3.201 -1.327 -3.703; H -0.294 -0.340 -4.187; H -0.912 -1.909 -4.736; H 0.533 -1.832 -3.715; C 3.278 -0.058 -1.957; C 3.064 -0.837 -0.665; C 4.229 -0.612 0.289; C 2.900 -2.322 -0.965; O 1.892 -0.371 -0.050; H 4.187 -0.381 -2.468; H 3.359 1.008 -1.741; H 2.430 -0.208 -2.629; H 4.315 0.449 0.529; H 4.070 -1.163 1.217; H 5.170 -0.946 -0.154; H 2.044 -2.476 -1.624; H 3.789 -2.729 -1.450; H 2.727 -2.877 -0.040"}}, {"species": "Me2C=CH2", "name": "isobutene", "formula": "C4H8", "smiles": "C=C(C)C", "spin": "singlet"}], "run_times": ["search over shapes, conformers and spins, with the learned potential OrbMol-v2, 3 runs (12 to 56 atoms): 18 to 992 s each on 4 vCPUs (AMD EPYC, Intel Xeon).", "PBE0-D3(BJ) relaxations and vibrations, in the DFT code, 2 runs (44 to 56 atoms): 639 to 1,210 s each on 32 vCPUs (AMD EPYC).", "single points in four functionals, with PBE0's charges and bond orders, in the DFT code, 3 runs (44 to 56 atoms): 226 to 665 s each on 32 vCPUs (AMD EPYC).", "PBE0-D3(BJ) relaxations and vibrations, in the DFT code (12 atoms): 16 s on 4 vCPUs (AMD EPYC).", "single points in four functionals, with PBE0's charges and bond orders, in the DFT code (12 atoms): 53 s on 4 vCPUs (AMD EPYC).", "PBE0 single points without and with spin–orbit coupling, in the DFT code, 3 runs (44 to 56 atoms): 67 to 90 s each on 16 vCPUs (AMD EPYC).", "PBE0 single points without and with spin–orbit coupling, in the DFT code (12 atoms): 4 s on 4 vCPUs (AMD EPYC).", "search for the saddle point, with the learned potential OrbMol-v2 (56 atoms): 3,626 s on 4 vCPUs (AMD EPYC).", "PBE0-D3(BJ) saddle search and vibrations, in the DFT code (56 atoms): 2,337 s on 32 vCPUs (AMD EPYC)."]}